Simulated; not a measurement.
{"formula": "La3Ni3Sb4", "space_group": "I-43d", "property": "electric field gradients and quadrupole couplings", "method": {"name": "r²SCAN", "program": "our DFT code", "known_error": "In our tests on 74 crystals, 83 quadrupole couplings of various elements lay typically 10% from the measured ones, and within 25% four times in five, though small ones can be far off."}, "notes": ["The gradients are for atoms at rest. Vzz is the tensor's principal value of largest size. A coupling is the size of eQVzz/h, for the isotope's tabulated quadrupole moment Q (Stone, IAEA, INDC(NDS)-0833, 2021).", "Spin–orbit coupling is left out, which can move the gradients at and beside Sb. In our tests it moved some heavy elements' by next to nothing, and Bi's in Bi₂Se₃ by over half.", "The gradient at Ni is less sure than the known error says. In our repeats of gradients over 0.3 × 10²¹ V/m² that passed our other checks, our DFT code's and VASP's sizes differed by over a quarter at 17 of 48 sites of Ni and 12 of 44 of Ir, against 4% of all others."], "caution": "Some of these results are doubtful; see the notes after them.", "values": {"sites": {"La": {"Vzz_1e21_V_per_m2": 6.97, "asymmetry": 0.0, "isotope": "139La", "quadrupole_coupling_size_MHz": 34.7, "highest_NQR_line_MHz": 7.44}, "Ni": {"Vzz_1e21_V_per_m2": 0.43, "asymmetry": 0.0, "isotope": "61Ni", "quadrupole_coupling_size_MHz": 1.67, "highest_NQR_line_MHz": 0.837}, "Sb": {"Vzz_1e21_V_per_m2": -6.45, "asymmetry": 0.0, "Vzz_axis": "along ⟨111⟩", "isotope": "121Sb", "quadrupole_coupling_size_MHz": 84.7, "highest_NQR_line_MHz": 25.4}}}, "structure": {"cell": {"a": 9.771}, "sites": [["La", "12a", 0.375, 0, 0.25], ["Ni", "12b", 0.875, 0, 0.25], ["Sb", "16c", 0.0735, 0.0735, 0.0735]], "relaxed_in": "r²SCAN", "starting_structure": "a calculated one from the Alexandria database"}, "ground_state": {"method": "r²SCAN", "program": "our DFT code", "energy_above_hull_meV_per_atom": 77, "magnetic_order": "none"}, "notes_on_the_results": {"notes": ["Among the atoms of Sb, Vzz lies along 4 different directions.", "By Löwdin's projections, Sb's p orbital along the axis of Vzz holds 1.25 electrons, and the two across it 1.20 each on average. These counts move charge from anions to cations, so they compare only between sites with like neighbours, and to about 0.03 electron. In our tests an imbalance of under 0.2 electron followed the gradient poorly.", "At La and Ni, a coarser mesh of k-points may change the gradient by up to a quarter, or by 0.04 × 10²¹ V/m² where it is small."]}, "run_times": {"this_property": ["Our DFT code, r²SCAN single point with electric field gradients (20 atoms, 8×8×8 k-mesh): 33 s on 16 vCPUs (Intel Xeon).", "Our DFT code, r²SCAN single point with electric field gradients (20 atoms, 6×6×6 k-mesh): 61 s on 4 vCPUs (Intel Xeon).", "Our DFT code, r²SCAN single point (20 atoms, 6×6×6 k-mesh): 2.1 min on 4 vCPUs (Intel Xeon).", "Together these used 21 vCPU-minutes."]}}